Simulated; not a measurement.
{"formula": "MgCrP4O12", "space_group": "C2/c", "property": "refractive index and optical absorption", "method": {"name": "r²SCAN+U by independent particles, moved to HSE06's gap, without excitons, local fields, phonons or spin–orbit coupling", "program": "dft", "known_error": "We have no test on magnets, and in our tests on 54 other crystals with direct gaps over 1.2 eV, it missed the refractive index measured below the gap by 3% on average."}, "notes": ["The onsets share the error of HSE06's gap. In our tests on 44 magnetic insulators of 3d metals, HSE06 missed the measured gap, mostly an edge of absorption, by 0.7 eV on average, and was usually too wide.", "The remaining notes are on the crystal's structure and ground state.", "In our tests on oxides, the gap in r²SCAN with a U missed measured ones by 0.5 eV on average, and was about as often too wide as too narrow.", "r²SCAN+U can choose the wrong magnetic order, or give one to a crystal that really has none."], "caution": "Some of these results are doubtful; see the notes after them.", "structure": {"cell": {"a": 12.267, "b": 8.253, "c": 9.935, "beta": 119.89}, "sites": [["Mg", "4e", 0, 0.5523, 0.25], ["Cr", "4c", 0.25, 0.25, 0], ["P", "8f", 0.0083, 0.2385, 0.475], ["P", "8f", 0.1972, 0.0056, 0.6903], ["O", "8f", 0.0332, 0.3803, 0.4053], ["O", "8f", 0.0321, 0.2605, 0.9067], ["O", "8f", 0.0918, 0.1242, 0.1628], ["O", "8f", 0.1312, 0.1259, 0.5463], ["O", "8f", 0.2008, 0.424, 0.8283], ["O", "8f", 0.2364, 0.0858, 0.84]], "relaxed_in": "r²SCAN+U (U = 1 eV on Cr)", "starting_structure": "a calculated one from the Materials Project"}, "values": {"refractive_index_at_long_wavelengths": 1.58, "electronic_permittivity": 2.51, "refractive_index_at_589_nm": 1.59, "refractive_index_at_589_nm_by_polarisation": {"at 42° from a": 1.58, "along b": 1.59, "at 12° from c": 1.61}, "birefringence_at_long_wavelengths": 0.033, "birefringence_at_589_nm": 0.035, "abbe_number": 77, "onset_of_direct_absorption_at_1_per_μm_eV": 3.95, "onset_above_band_gap_eV": 0.24, "onset_of_direct_absorption_at_10_per_μm_eV": 9.03, "direct_absorption_at_589_nm_per_μm": 0, "efficiency_of_an_ideal_solar_cell_0.5_μm_thick_by_direct_absorption_percent": 0.1}, "ground_state": {"method": "r²SCAN+U", "program": "dft", "energy_above_hull_meV_per_atom": 35, "magnetic_order": "ferromagnetic", "kind_of_order_is_decided_in_this_method": false}, "notes_on_the_results": {"notes": ["Every transition is moved up by 1.96 eV, which makes the least direct gap 3.71 eV, as in HSE06. That is also its band gap.", "The transition across r²SCAN+U's least direct gap, at Γ, is forbidden or nearly so: its Kane energy 2|p|²/m is under 0.01 eV. No transition at that point up to 3.0 eV higher has a mean Kane energy of 1 eV.", "Some polarisation reaches 1 per μm at 3.90 eV, and each has done so by 5.90 eV. But they don't all reach it at once until 7.43 eV.", "Up to 11 eV, the mean ε₂, smoothed, has a peak of 0.39 at 8.0 eV.", "The shift exceeds the gap that it corrects, so the strength of the absorption near the edge is uncertain. Where that absorption is strong, the index is uncertain too, even at long wavelengths. In a magnet one shift for all transitions is crude, and those within an ion's own shell, which colour many such crystals, are missing.", "The remaining notes are on the crystal's structure and ground state.", "The magnetic order is undecided, since the lowest states are too close to rank with confidence."]}, "run_times": {"this_property": ["HSE06 single point with band energies (36 atoms, 18 k-points, bands at 4 k-points, spin-polarised): 1.7 min on 16 vCPUs (AMD EPYC).", "r²SCAN+U single point with independent-particle optics, 2 runs (36 atoms, 96 k-points, spin-polarised): 2.2 min (1 k-point for the optics, 60 empty bands) and 39 min (108 empty bands) on 16 vCPUs.", "Together these used 11 vCPU-hours."]}}